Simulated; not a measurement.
{"formula": "Ba3InRhO6", "space_group": "R-3c", "property": "Seebeck coefficient against doping and temperature", "of": {"carriers": "electrons"}, "method": {"name": "Boltzmann equation at a constant relaxation time, on HSE06's bands with spin–orbit coupling, as our own script fitted them to its levels and r²SCAN's", "program": "The DFT code and BoltzTraP2 26.3.1", "known_error": "In our only tests with gaps over 1 eV in r²SCAN, on three oxides and TiCoSb, whose gaps reach 2.2 eV, it fell short of all 14 measured coefficients, typically by a third."}, "notes": ["BoltzTraP2 interpolated the bands from 131 k-points that symmetry leaves distinct, and misses further points near the edges by about 2 meV.", "Each mass is that of one parabolic band with as many electrons and the same conductivity or Seebeck coefficient.", "The values without an axis are for grains of all orientations side by side.", "While one sign of carrier conducts, the coefficient depends on how the relaxation time changes with energy, and not on its length. The second set of values has scattering in proportion to the density of states, which in doped crystals missed measurements by more, nearly always falling short, and sometimes had the wrong sign.", "The highest power factor is sought among the dopings of 10¹⁷ to 10²¹ per cm³ that give the coefficient the carriers' own sign, and leave the Fermi level within 0.5 eV of the gap.", "Doping only moves the Fermi level in the static crystal's bands, which is crude at 10²¹ per cm³. Phonon drag and polarons are left out, and whether the crystal can be so doped or so heated isn't calculated.", "The remaining notes are on the crystal's structure and ground state.", "The gap of an oxide of Zn, Cd, In or tetravalent Sn in r²SCAN is often half the real one."], "caution": "Some of these results are doubtful; see the notes after them.", "structure": {"cell": {"a": 10.16, "c": 11.635}, "sites": [["Ba", "18e", 0.3678, 0, 0.25], ["In", "6a", 0, 0, 0.25], ["Rh", "6b", 0, 0, 0], ["O", "36f", 0.018, 0.1647, 0.3843]], "relaxed_in": "r²SCAN", "starting_structure": "a guess, made by putting other elements into another crystal's structure, and relaxing or resizing it with learned potentials"}, "values": {"net_doping_per_cm3": [1e+18, 1e+19, 1e+20, 1e+21], "seebeck_coefficient_microvolt_per_K": {"300 K": [-390, -201, -67, null], "600 K": [-486, -292, -125, null], "900 K": [-544, -348, -167, -35]}, "seebeck_coefficient_with_scattering_by_density_of_states_microvolt_per_K": {"300 K": [-336, -153, -36, null], "600 K": [-428, -236, -80, null], "900 K": [-484, -289, -114, 30]}, "seebeck_coefficient_by_axis_microvolt_per_K": {"a": {"300 K": [-388, -199, -62, null], "600 K": [-483, -288, -123, null], "900 K": [-543, -347, -168, -42]}, "c": {"300 K": [-392, -203, -71, null], "600 K": [-490, -296, -127, null], "900 K": [-546, -349, -165, -26]}}, "conductivity_over_relaxation_time_1e18_per_ohm_m_s": {"300 K": [0.062, 0.61, 5.4, null], "600 K": [0.058, 0.57, 5.3, null], "900 K": [0.053, 0.53, 5.0, 24]}, "conductivity_over_relaxation_time_by_axis_1e18_per_ohm_m_s": {"a": {"300 K": [0.051, 0.5, 4.2, null], "600 K": [0.046, 0.46, 4.1, null], "900 K": [0.042, 0.42, 3.9, 21]}, "c": {"300 K": [0.084, 0.83, 7.8, null], "600 K": [0.081, 0.8, 7.7, null], "900 K": [0.076, 0.75, 7.1, 32]}}, "fermi_level_above_the_conduction_band_bottom_eV": {"300 K": [-0.05, 0.02, 0.16, null], "600 K": [-0.16, -0.04, 0.14, null], "900 K": [-0.3, -0.11, 0.11, 0.47]}, "conductivity_mass_in_electron_masses": {"300 K": [0.45, 0.46, 0.52, null], "600 K": [0.49, 0.49, 0.53, null], "900 K": [0.53, 0.53, 0.57, 1.2]}, "seebeck_mass_in_electron_masses": {"300 K": [0.45, 0.45, 0.49, null], "600 K": [0.47, 0.48, 0.51, null], "900 K": [0.49, 0.5, 0.51, 0.39]}, "highest_power_factor_over_relaxation_time_1e10_W_per_m_K2_s": {"300 K": 2.8, "600 K": 8.3, "900 K": 14}, "doping_at_that_power_factor_per_cm3": {"300 K": 3e+19, "600 K": 1e+20, "900 K": 1e+20}, "seebeck_coefficient_at_that_power_factor_microvolt_per_K": {"300 K": -129, "600 K": -118, "900 K": -146}, "gap_of_these_bands_eV": 3.39}, "ground_state": {"method": "r²SCAN", "program": "dft", "energy_above_hull_meV_per_atom": 0, "magnetic_order": "none"}, "notes_on_the_results": {"notes": ["The bands are r²SCAN's, corrected by a fit to HSE06's own levels at 36 k-points. Near the edges the fit misses a point that is left out of it by about 7 meV, on average.", "The bands have a gap of 3.39 eV, against a gap of 2.26 eV in r²SCAN with spin–orbit coupling.", "Within 0.3 eV of their bottom, the conduction bands have minima at Γ (one valley).", "A null Seebeck coefficient at one doping is where the Fermi level would lie over 0.5 eV beyond the gap, which wasn't calculated."]}, "run_times": {"this_property": ["r²SCAN+SOC single point with band energies, 6 runs (22 atoms, 32 k-points): from 21 s (bands at 6 k-points) to 71 s (bands at 62 k-points) on 16 vCPUs (Intel Xeon), summing to 4.2 min.", "Gaussian-process model of a hybrid's correction to the bands, 3 runs: 1 to 2 s each on 4 vCPUs (Intel Xeon), summing to 5 s.", "HSE06+SOC single point with band energies, 5 runs (22 atoms, 3×3×3 k-mesh, bands at 6 k-points, light settings): 2.1 to 4.3 min each on 32 vCPUs, summing to 15 min.", "BoltzTraP2, band interpolation and Boltzmann transport (22 atoms, 12 bands, 131 irreducible k-points): 4 s on 4 vCPUs (Intel Xeon).", "BoltzTraP2, band interpolation and search for valleys (22 atoms, 12 bands, 131 irreducible k-points): 2 s on 4 vCPUs (Intel Xeon).", "Together these used 9.0 vCPU-hours."]}}